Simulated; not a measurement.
{"formula": "SrZnAl", "space_group": "P-6m2", "property": "electric field gradients and quadrupole couplings", "method": {"name": "r²SCAN", "program": "dft", "known_error": "In our tests on 74 crystals, 83 quadrupole couplings of various elements lay typically 10% from the measured ones, and within 25% four times in five, though small ones can be far off."}, "notes": ["The gradients are for atoms at rest. Vzz is the tensor's principal value of largest size. A coupling is the size of eQVzz/h, for the isotope's tabulated quadrupole moment Q (Stone, IAEA, INDC(NDS)-0833, 2021)."], "caution": "Some of these results are doubtful; see the notes after them.", "structure": {"cell": {"a": 4.623, "c": 4.167}, "sites": [["Sr", "1a", 0, 0, 0], ["Zn", "1d", "1/3", "2/3", 0.5], ["Al", "1f", "2/3", "1/3", 0.5]], "relaxed_in": "r²SCAN", "starting_structure": "a calculated one from the Alexandria database"}, "values": {"sites": {"Sr": {"Vzz_1e21_V_per_m2": -0.5, "asymmetry": 0.0, "isotope": "87Sr", "quadrupole_coupling_size_MHz": 3.69, "highest_NQR_line_MHz": 0.616}, "Zn": {"Vzz_1e21_V_per_m2": 10.4, "asymmetry": 0.0, "isotope": "67Zn", "quadrupole_coupling_size_MHz": 30.6, "highest_NQR_line_MHz": 9.18}, "Al": {"Vzz_1e21_V_per_m2": 3.22, "asymmetry": 0.0, "Vzz_axis": "along c", "isotope": "27Al", "quadrupole_coupling_size_MHz": 11.4, "highest_NQR_line_MHz": 3.42}}}, "ground_state": {"method": "r²SCAN", "program": "dft", "energy_above_hull_meV_per_atom": 42, "magnetic_order": "none"}, "notes_on_the_results": {"notes": ["By Löwdin's projections, Al's p orbital along the axis of Vzz holds 0.77 electrons, and the two across it 1.00 each on average. These counts move charge from anions to cations, so they compare only between sites with like neighbours, and to about 0.03 electron. In our tests such counts followed large changes of a gradient, but not always those of about 10%.", "At Sr and Zn, a coarser mesh of k-points may change the gradient by up to a quarter, or by 0.04 × 10²¹ V/m² where it is small.", "The remaining notes are on the crystal's structure and ground state.", "Another structure of this formula, one from Alexandria in space group C2/m, lies 26 meV per atom below the crystal."]}, "run_times": {"this_property": ["r²SCAN single point with electric field gradients (3 atoms, 15,552 k-points): 21 s on 16 vCPUs (Intel Xeon).", "r²SCAN single point with electric field gradients (3 atoms, 6,000 k-points): 28 s on 4 vCPUs (Intel Xeon).", "r²SCAN single point (3 atoms, 3,136 k-points): 23 s on 4 vCPUs (Intel Xeon).", "Together these used 9.0 vCPU-minutes."]}}